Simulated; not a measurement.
{"material": "amorphous SiO₂/largely crystalline HfO₂ with an oxide layer of Sc, at 3.6×10¹⁴ cations/cm²", "family": "thinner and thicker dipole layers between amorphous silica and largely crystalline hafnia", "design": {"dopant": "Sc", "codopant": null, "share": 50, "cations": 4}, "added_cations_1e14_per_cm2": {"Sc": 3.63}, "method": "Learned potentials made this structure. NEP89 quenched the two films, and PET-MAD relaxed them, and then, with every mass set to 25 u, melted the middle of the stack at 5000 K, held it at 3200 K for 4.5 ps, cooled it to 1400 K in 9 ps and then to 100 K, and relaxed it. r²SCAN at 500 eV (PAW, Γ point, dipole correction) then relaxed it for up to 12 steps, towards 0.12 eV/Å. Atoms tagged 0 stayed where the potentials put them, and those tagged 2 moved as one body. The undoped stacks' and crystalline oxides' values were calculated beforehand in the DFT code, with the same PAW files. A threshold shift is the vacuum step of a blank, which is the same stack with a layer of HfO₂, less this stack's. The blank's layer has as many cations as this one. What HSE06 adds to the blank is taken from a blank with eight. No cell was tested for whether bonds still join the silica to the hafnia.", "check_against_measurements": "At this dose the method failed its check. With La, Al and Y, mean shifts from the blank were 0.165 V off, where predicting no shift gives 0.166, though the three came out in the measured order. From the stack with no layer, which wasn't the check's zero, they were 0.05 V off. The measured values were interpolated or scaled from other doses, and the other elements and quantities are unchecked at this one. Measured with Sc alone, in other stacks: −0.05 V for a whole film of its oxide, with fixed charge taken out (Adachi et al., ECS Transactions 11(4), 157, 2007).", "limits": "There is no silicon channel, gate metal or fixed charge, and the layer was put at the interface by hand. The potentials have no explicit long-range electrostatics. PET-MAD's energies favour large dipoles more than r²SCAN's do, so it probably exaggerates differences between layers. The slab's free faces can set its gap. The melt's height is fixed by an assumed volume for each oxide, which the added thickness mostly repeats.", "note": "This is one small glass. Its step scatters from glass to glass by 0.6 to 1.2 V, depending on the layer, so only the mean of many is a prediction. A state's shares are as the DFT code divides it among the atoms, and another division would give other shares.", "zero_of_the_shifts": "The blank only adds HfO₂ to HfO₂, which should shift nothing, yet its vacuum step lies 0.21 ± 0.05 V from that of the stack with no layer, for an unknown cause. So the zero of these shifts is unsure by about that much, and those from the blank were mostly more negative than the measured ones. This layer's mean shift is negative from the blank and positive from the stack with no layer, so the calculation doesn't show which way it moves a threshold.", "threshold_shift_of_all_cells_V": {"mean": -0.007, "standard_error": 0.067, "cells": 128, "mean_from_the_stack_with_no_layer": 0.206}, "r2SCAN": {"vacuum_step_hafnia_less_silica_eV": -2.31, "slab_gap_eV": 3.968, "highest_filled_state_shares": {"O": 0.94, "Si": 0.04, "Hf": 0.0, "Sc": 0.01}, "lowest_empty_state_shares": {"O": 0.4, "Si": 0.0, "Hf": 0.6, "Sc": 0.0}, "threshold_shift_V": 0.638, "largest_force_left_eV_per_angstrom": 0.056, "dopants": {"Sc": {"effective_coordination_number": 4.14, "oxygen_bond_angstrom": 2.002, "share_of_its_oxygens_on_Si": 0.53, "share_of_its_oxygens_on_Hf": 0.59}}, "Si_O_Si_bridges": 42, "oxygens_on_one_Si": 12, "O_O_bonds": 0}, "structure_from_the_learned_potentials": {"cell_angstrom": [10.5, 10.5, 28.0], "elements": "O Si O O O O O O O O O O O Si Si Si O O Si Si O O O O Si Si O Si Si O Si O Si O O O O Si O Si Si O O O Si O O O O O Si O O O O O O O Si O Si O Si O O Si Si Si Si O O O Hf O O Hf Hf O O O O O O O O O O O O Hf O O O Hf O Hf O O O O O O Hf O Hf O O Hf Hf Hf O O Hf O O O Hf Hf O O O O Hf O Hf Hf O Hf O Hf O Hf O O Hf Hf O O O Hf O O O Hf Sc Sc O O O O O O Sc Sc", "tags": "0110011100010000110011011111000110010011100000101001011000011110001100111112112222211121222111121121222111221121222211221121212211222112221112121111111111", "positions_angstrom": [[9.02, 7.674, 6.286], [1.615, 10.13, 12.005], [1.177, 6.242, 10.853], [6.569, 7.898, 8.896], [5.704, 0.952, 7.938], [5.48, 4.06, 12.105], [9.82, 1.007, 15.241], [1.866, 9.896, 10.392], [7.184, 9.766, 6.348], [5.627, 4.313, 5.72], [6.888, 3.154, 7.605], [2.55, 1.841, 9.763], [9.786, 10.264, 6.246], [10.114, 6.482, 6.624], [3.222, 9.884, 6.566], [6.782, 3.162, 5.976], [1.752, 8.852, 16.991], [4.734, 6.32, 12.901], [4.653, 4.762, 6.986], [9.652, 3.538, 6.261], [5.949, 6.22, 10.689], [2.863, 9.785, 12.935], [3.261, 10.345, 8.118], [5.672, 2.622, 9.992], [8.588, 1.251, 14.196], [2.608, 6.684, 10.164], [7.013, 6.796, 15.244], [9.611, 3.89, 13.763], [9.175, 4.836, 8.883], [6.327, 1.685, 5.486], [5.993, 0.391, 6.414], [6.291, 1.462, 12.215], [8.542, 6.252, 15.034], [0.166, 2.249, 6.119], [3.303, 5.57, 6.561], [9.018, 2.503, 13.213], [5.41, 5.811, 7.952], [2.508, 6.942, 6.978], [9.183, 6.09, 16.562], [5.306, 2.547, 11.56], [7.785, 8.79, 9.655], [2.224, 7.022, 8.571], [3.272, 8.268, 6.486], [9.987, 6.098, 8.216], [8.67, 9.215, 6.777], [1.891, 0.118, 5.945], [8.544, 7.979, 10.834], [4.352, 3.371, 7.822], [7.261, 10.141, 10.503], [10.084, 5.055, 5.814], [0.534, 0.724, 6.648], [9.859, 4.377, 10.264], [1.067, 7.062, 6.267], [1.34, 1.252, 12.096], [3.577, 5.339, 10.503], [8.748, 9.251, 8.398], [8.274, 3.358, 5.405], [9.363, 3.619, 7.844], [5.638, 2.512, 8.411], [3.798, 2.173, 11.95], [6.827, 10.444, 12.054], [7.333, 1.679, 15.117], [0.531, 4.827, 11.262], [4.597, 10.316, 5.846], [0.81, 0.624, 8.278], [6.348, 6.304, 9.152], [2.32, 2.263, 11.31], [4.848, 5.451, 11.528], [2.168, 0.381, 9.168], [7.698, 5.417, 9.147], [0.327, 9.309, 12.446], [3.38, 7.809, 10.988], [0.094, 7.612, 17.312], [8.798, 8.695, 17.02], [7.075, 3.645, 18.894], [1.864, 0.813, 22.163], [1.836, 10.359, 18.393], [0.06, 6.189, 18.693], [3.612, 7.212, 22.594], [3.612, 10.019, 22.535], [7.111, 10.021, 22.543], [7.114, 1.962, 22.593], [3.613, 4.77, 22.54], [7.05, 8.902, 18.946], [3.472, 6.23, 18.604], [3.54, 0.95, 18.799], [8.853, 4.816, 20.587], [3.83, 7.476, 15.045], [8.862, 7.538, 20.779], [8.862, 0.816, 22.165], [5.361, 10.064, 20.581], [8.189, 10.477, 13.125], [5.193, 1.223, 16.935], [5.28, 10.354, 18.438], [0.101, 8.9, 18.939], [1.863, 6.064, 22.167], [8.39, 4.768, 14.391], [7.208, 6.129, 18.468], [8.852, 10.065, 20.581], [10.376, 0.854, 18.163], [7.111, 4.772, 22.548], [5.362, 4.816, 20.586], [5.364, 0.814, 22.166], [5.324, 8.901, 17.007], [5.334, 5.0, 18.468], [3.572, 8.962, 18.849], [3.613, 1.96, 22.593], [0.114, 3.4, 21.067], [0.203, 2.212, 16.609], [1.809, 5.01, 18.507], [1.86, 4.812, 20.584], [7.281, 0.868, 18.258], [3.615, 8.65, 21.064], [1.864, 2.285, 20.775], [5.363, 7.537, 20.781], [1.86, 10.06, 20.58], [3.517, 7.707, 17.158], [8.896, 4.752, 18.419], [0.111, 10.02, 22.532], [0.114, 7.212, 22.593], [5.432, 3.799, 16.84], [1.84, 3.721, 16.896], [0.114, 8.649, 21.063], [9.427, 7.281, 14.209], [7.113, 3.405, 21.07], [8.825, 10.123, 18.52], [7.114, 7.214, 22.595], [3.614, 3.401, 21.067], [0.138, 3.666, 18.928], [6.905, 2.39, 16.931], [0.115, 1.961, 22.592], [8.862, 6.066, 22.17], [5.365, 2.288, 20.781], [1.704, 6.343, 16.679], [6.944, 7.671, 17.243], [5.364, 6.065, 22.171], [8.863, 2.289, 20.779], [0.112, 4.77, 22.538], [1.973, 1.184, 16.805], [4.979, 5.92, 14.881], [3.627, 3.711, 18.908], [1.863, 7.534, 20.777], [5.21, 6.396, 16.927], [7.112, 8.654, 21.067], [9.175, 8.504, 12.618], [1.801, 4.894, 15.262], [1.676, 3.718, 11.428], [3.609, 4.543, 14.851], [10.358, 4.908, 12.743], [8.863, 3.23, 17.026], [5.899, 9.278, 12.603], [0.25, 3.608, 14.902], [3.587, 2.362, 17.329], [4.138, 8.386, 12.737]]}, "structure_after_r2SCAN": {"cell_angstrom": [10.5, 10.5, 28.0], "elements": "O Si O O O O O O O O O O O Si Si Si O O Si Si O O O O Si Si O Si Si O Si O Si O O O O Si O Si Si O O O Si O O O O O Si O O O O O O O Si O Si O Si O O Si Si Si Si O O O Hf O O Hf Hf O O O O O O O O O O O O Hf O O O Hf O Hf O O O O O O Hf O Hf O O Hf Hf Hf O O Hf O O O Hf Hf O O O O Hf O Hf Hf O Hf O Hf O Hf O O Hf Hf O O O Hf O O O Hf Sc Sc O O O O O O Sc Sc", "tags": "0110011100010000110011011111000110010011100000101001011000011110001100111112112222211121222111121121222111221121222211221121212211222112221112121111111111", "positions_angstrom": [[9.02, 7.674, 6.286], [1.523, 10.156, 12.003], [1.109, 6.238, 10.852], [6.569, 7.898, 8.896], [5.704, 0.952, 7.938], [5.377, 4.032, 12.092], [9.187, 1.099, 15.145], [1.825, 9.917, 10.401], [7.184, 9.766, 6.348], [5.627, 4.313, 5.72], [6.888, 3.154, 7.605], [2.513, 1.851, 9.766], [9.786, 10.264, 6.246], [10.114, 6.482, 6.624], [3.222, 9.884, 6.566], [6.782, 3.162, 5.976], [0.984, 8.88, 16.564], [4.549, 6.255, 12.821], [4.653, 4.762, 6.986], [9.652, 3.538, 6.261], [5.906, 6.183, 10.674], [2.764, 9.836, 12.945], [3.261, 10.345, 8.118], [5.592, 2.636, 9.986], [8.1, 1.333, 13.986], [2.545, 6.667, 10.147], [6.377, 6.83, 14.935], [9.083, 3.981, 13.512], [9.175, 4.836, 8.883], [6.327, 1.685, 5.486], [5.993, 0.391, 6.414], [6.067, 1.36, 12.126], [7.903, 6.323, 14.726], [0.166, 2.249, 6.119], [3.303, 5.57, 6.561], [8.566, 2.567, 12.966], [5.41, 5.811, 7.952], [2.508, 6.942, 6.978], [8.44, 6.001, 16.247], [5.166, 2.531, 11.532], [7.753, 8.802, 9.621], [2.224, 7.022, 8.571], [3.272, 8.268, 6.486], [9.987, 6.098, 8.216], [8.67, 9.215, 6.777], [1.891, 0.118, 5.945], [8.503, 8.026, 10.825], [4.352, 3.371, 7.822], [7.114, 10.12, 10.406], [10.084, 5.055, 5.814], [0.534, 0.724, 6.648], [9.791, 4.358, 10.287], [1.067, 7.062, 6.267], [1.202, 1.273, 12.064], [3.512, 5.321, 10.426], [8.748, 9.251, 8.398], [8.274, 3.358, 5.405], [9.363, 3.619, 7.844], [5.638, 2.512, 8.411], [3.666, 2.196, 11.977], [6.597, 10.356, 11.93], [6.729, 1.742, 14.745], [0.463, 4.835, 11.26], [4.597, 10.316, 5.846], [0.81, 0.624, 8.278], [6.348, 6.304, 9.152], [2.212, 2.269, 11.302], [4.769, 5.416, 11.464], [2.168, 0.381, 9.168], [7.698, 5.417, 9.147], [0.238, 9.328, 12.464], [3.259, 7.801, 10.988], [-0.675, 7.632, 16.827], [8.019, 8.716, 16.622], [6.231, 3.667, 18.493], [1.077, 0.826, 21.742], [1.057, 10.343, 18.005], [-0.685, 6.225, 18.279], [2.826, 7.224, 22.174], [2.826, 10.031, 22.115], [6.324, 10.033, 22.123], [6.328, 1.975, 22.173], [2.826, 4.782, 22.12], [6.263, 8.954, 18.548], [2.704, 6.265, 18.192], [2.771, 0.952, 18.414], [8.066, 4.828, 20.166], [3.173, 7.303, 14.708], [8.075, 7.55, 20.359], [8.075, 0.828, 21.745], [4.575, 10.076, 20.161], [7.945, 10.474, 12.997], [4.424, 1.368, 16.563], [4.516, 10.41, 18.018], [-0.676, 8.89, 18.506], [1.076, 6.076, 21.747], [7.846, 4.989, 13.801], [6.467, 6.189, 18.115], [8.065, 10.077, 20.161], [9.637, 0.898, 17.966], [6.324, 4.784, 22.128], [4.575, 4.828, 20.166], [4.577, 0.827, 21.746], [4.555, 8.999, 16.559], [4.609, 5.033, 18.078], [2.815, 8.972, 18.437], [2.826, 1.972, 22.173], [-0.673, 3.413, 20.647], [-0.524, 2.392, 16.52], [1.059, 5.091, 18.086], [1.074, 4.824, 20.164], [6.529, 0.89, 17.812], [2.828, 8.662, 20.644], [1.077, 2.298, 20.355], [4.576, 7.549, 20.361], [1.074, 10.073, 20.16], [2.744, 7.73, 16.712], [8.104, 4.838, 18.024], [-0.676, 10.032, 22.112], [-0.673, 7.224, 22.173], [4.893, 4.063, 16.238], [1.183, 3.782, 16.537], [-0.673, 8.661, 20.643], [9.003, 7.404, 14.25], [6.326, 3.418, 20.65], [8.076, 10.156, 18.102], [6.328, 7.226, 22.175], [2.827, 3.413, 20.646], [-0.61, 3.657, 18.458], [6.167, 2.445, 16.505], [-0.672, 1.973, 22.172], [8.075, 6.078, 21.75], [4.578, 2.3, 20.361], [0.957, 6.373, 16.259], [6.159, 7.749, 16.865], [4.577, 6.077, 21.751], [8.076, 2.301, 20.359], [-0.675, 4.782, 22.118], [1.164, 1.218, 16.501], [4.355, 5.66, 14.72], [2.938, 3.732, 18.484], [1.076, 7.547, 20.357], [4.493, 6.494, 16.64], [6.326, 8.667, 20.647], [9.037, 8.62, 12.593], [1.079, 4.956, 14.803], [1.595, 3.734, 11.434], [2.854, 4.467, 14.418], [10.248, 4.903, 12.756], [8.045, 3.292, 16.71], [5.728, 9.17, 12.506], [-0.562, 3.726, 14.852], [2.75, 2.357, 16.942], [3.935, 8.327, 12.763]]}, "run_times": ["melt and quench of 2 cells with the learned potential PET-MAD, 64 runs (154 atoms): 1,883 to 4,346 s each on 4 vCPUs (AMD EPYC, Intel Xeon).", "r²SCAN relaxation, 128 runs (154 atoms): 101 to 874 s each on 16 vCPUs (AMD EPYC, Intel Xeon).", "HSE06 single point, 4 runs (154 atoms): 328 to 434 s each on 16 vCPUs (AMD EPYC)."]}